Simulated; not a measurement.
{"formula": "BaSi7N10", "space_group": "Pc", "property": "point defect", "of": {"defect": "interstitial Si"}, "method": {"name": "HSE06 supercell at one k-point, with the atoms held where r²SCAN left them after a search in PBEsol, and corrected for its size", "program": "VASP 6.6.1, with our DFT code for the band gap and the permittivities, and pydefect 0.10.1 for the correction", "known_error": "This sort of defect wasn't checked systematically, but donors' levels deeper than 0.1 eV were 0.3 eV from measured ones on average, and anion vacancies' 0.5 eV."}, "notes": ["Charges from +4 to −4 were calculated, in a supercell of 72 atoms whose images lie 9.6 Å apart. There, at one mean-value k-point, away from Γ, VASP relaxed 30 defect structures with PBEsol, and then, with r²SCAN, the best at each charge that the defect held. A relaxation stops, often at its first step in the second functional, once it is predicted to gain under 4 meV more in the first or 8 meV in the second, and that gain is counted. One that runs out of steps may have up to 50 meV left. The size correction (after Kumagai and Oba) uses a static permittivity of 10.6 to 13.8 by axis.", "Each charge's spin was chosen at a k-point that splits degenerate levels, and in PBEsol unless another came close there, so a higher one may be the true one. Only its likeliest places were calculated, so a lower one may have been missed. Only the nearest neighbours are listed, so longer bonds may be left out.", "The remaining notes are on the crystal's structure and ground state.", "The gap in r²SCAN is typically 20 to 30% too narrow, by our tests."], "caution": "Some of these results are doubtful; see the notes after them.", "structure": {"cell": {"a": 6.873, "b": 6.718, "c": 9.626, "beta": 106.22}, "sites": [["Ba", "2a", 0.0003, 0.0947, 0.0009], ["Si", "2a", 0.1103, 0.3759, 0.3648], ["Si", "2a", 0.2932, 0.3655, 0.6798], ["Si", "2a", 0.4202, 0.0269, 0.3442], ["Si", "2a", 0.476, 0.3713, 0.9851], ["Si", "2a", 0.603, 0.0276, 0.6563], ["Si", "2a", 0.6635, 0.3814, 0.2888], ["Si", "2a", 0.8508, 0.3939, 0.5996], ["N", "2a", 0.0718, 0.3885, 0.5407], ["N", "2a", 0.2154, 0.159, 0.3417], ["N", "2a", 0.2559, 0.4156, 0.8487], ["N", "2a", 0.3913, 0.1324, 0.6963], ["N", "2a", 0.4616, 0.4629, 0.1487], ["N", "2a", 0.5137, 0.1171, 0.0003], ["N", "2a", 0.6379, 0.1307, 0.307], ["N", "2a", 0.6744, 0.4996, 0.9486], ["N", "2a", 0.8009, 0.1678, 0.6546], ["N", "2a", 0.881, 0.4223, 0.2352]], "relaxed_in": "r²SCAN", "starting_structure": "a calculated one from the Materials Project"}, "values": {"host_band_gap_eV": 5.27, "stable_charges": null, "transition_levels": [{"charges": "+4/+2", "above_valence_band_eV": null, "below_conduction_band_eV": null}, {"charges": "+2/+1", "above_valence_band_eV": 2.72, "below_conduction_band_eV": 2.55}, {"charges": "+1/0", "above_valence_band_eV": 3.36, "below_conduction_band_eV": 1.91}, {"charges": "0/-2", "above_valence_band_eV": 4.15, "below_conduction_band_eV": 1.13}, {"charges": "-2/-4", "above_valence_band_eV": 4.22, "below_conduction_band_eV": 1.05}]}, "ground_state": {"method": "r²SCAN", "program": "our DFT code", "energy_above_hull_meV_per_atom": 0, "magnetic_order": "none"}, "notes_on_the_results": {"notes": ["VASP then ran HSE06 on nine of the defect's structures and on the perfect cell, with the atoms held. Those are the states that were stable in r²SCAN or might become so, and the hybrid hasn't tested any other charge. The valence-band top is the perfect cell's highest level, moved by r²SCAN's step from its k-point to the true top, and the gap of 5.3 eV is HSE06's by our DFT code.", "The study in r²SCAN has these doubts. At a charge of +4, but for the move of the valence-band top to HSE06's, holes are bound hardly more deeply than in the perfect crystal, if at all, and may lie on the host. So that charge isn't counted. Whether a charge more positive than +2 is stable isn't known, since that turns on an energy that this method can't give. The hybrid ran only on its structures, so a level beside a charge of +4 isn't settled here either.", "As the Fermi level rises through the gap, the defect's charge seems to go from +4 to +2, then +1, then 0, then −2, then −4. (+4/+2) isn't settled, and came out 0.80 eV above the valence-band top and 4.47 eV below the conduction-band bottom. It takes more than one electron at once (negative U), and there the charge +3 lies 0.36 eV higher. (+2/+1) lies 2.72 eV above the valence-band top and 2.55 eV below the conduction-band bottom. (+1/0) lies 3.36 eV above the valence-band top and 1.91 eV below the conduction-band bottom. (0/−2) lies 4.15 eV above the valence-band top and 1.13 eV below the conduction-band bottom. It takes more than one electron at once (negative U), and there the charge −1 lies 0.37 eV higher. (−2/−4) lies 4.22 eV above the valence-band top and 1.05 eV below the conduction-band bottom. It takes more than one electron at once (negative U), and there the charge −3 lies 1.02 eV higher.", "Counting from the valence-band top, the study from r²SCAN's energies, in the same gap, has (+4/+2) at 0.90 eV; (+2/+1) at 2.67 eV; (+1/0) at 3.45 eV; (0/−2) at 4.10 eV; (−2/−4) at 4.32 eV. Not all of that study's levels are settled.", "At a charge of +2, it has 3 N at 1.82 to 1.95 Å, and one Ba atom has moved 1.0 Å away from it. At a charge of +1, with one unpaired electron and 58% of the atoms' spin on one Si, it has 2 N at 1.86 to 1.93 Å, and one Ba atom has moved 0.8 Å away from it. At a charge of 0, it has 2 N at 1.89 to 2.06 Å, and one Ba atom has moved 0.8 Å away from it. At a charge of +4, it has 3 N at 1.71 to 1.85 Å. At a charge of −2, it has 1 N at 1.70 Å, and one N atom has moved 2.1 Å off its site.", "HSE06 often makes so wide a gap too narrow, by a few tenths of an eV or, in the widest, by over 2 eV, so levels may lie further from one edge or both than is given, and one just inside the true gap may be missed."]}, "run_times": {"this_property": ["Our DFT code, r²SCAN single point (36 atoms, 24 k-points): 26 s on 4 vCPUs (AMD EPYC).", "Our DFT code, HSE06 single point with band energies (36 atoms, 12 k-points, bands at 1 k-point): 98 s on 16 vCPUs (AMD EPYC).", "Our DFT code, r²SCAN single point with band energies (36 atoms, 48 k-points, bands at 4 k-points): 15 s on 16 vCPUs (AMD EPYC).", "Our DFT code, r²SCAN DFPT Γ-point phonons, permittivity and Born charges with their ground state (36 atoms, 24 k-points, further k-points of its own for the field's response): 1.8 min on 16 vCPUs (AMD EPYC).", "pydefect, finite-size charge corrections, 41 runs: 2 to 3 s each on 4 vCPUs, summing to 1.8 min.", "Its runs, timed or not, include those on the perfect crystal, and the semilocal search for the defect's structures."]}}